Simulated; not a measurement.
{"step": "CH2CH* → C2H2* + H*", "face": "RuAl(100)", "about": "Part of a network of reactions for the thermal atomic layer deposition of RuAl on itself. The slab was cut from the crystal at rev-vdW-DF2's lattice (a = 2.993 Å), and is 8.8 Å thick, with its lowest 57% of atoms held and Al outermost. In rev-vdW-DF2 it had the lowest surface energy of 8 endings of 5 low-index faces that aren't polar, each in its smallest cell, at chemical potentials midway between those of the film's equilibria with its two neighbouring solids. In rev-vdW-DF2's tests of this slab with Cl, CO and an adatom, a finer k-mesh than the energies' moved an energy of adsorption by up to 0.02 eV (0.9%), a wider cell (where the site was the same) by 0.02 eV (0.9%), and more held layers by 0.02 eV (1.2%), where the percentages are of those energies' mean size.", "method": "Plane-wave PAW DFT in our DFT code. rev-vdW-DF2 made the structures and vibrations, from starts that learned potentials proposed, and r²SCAN+rVV10, optB88-vdW and RPBE are single points on those structures. optB88-vdW is close kin to rev-vdW-DF2, so their agreement shows little, and RPBE has no dispersion, so it binds large fragments too weakly. A star marks what is adsorbed. Each fragment is alone in its cell on a clean face, where a film that grows is crowded and rough. Energies are electronic, with no zero-point energy unless they say so. The slab is Al48Ru36, with its lowest 48 atoms held, in a cell of 1.07 nm² by 25 Å, with a dipole correction. Its k-mesh is 2×2 shifted for structures and 3×3 for energies, which are extrapolated from a Gaussian smearing of 0.2 eV. Each energy had a search for lower electronic states. rev-vdW-DF2's also tested for a magnet, and the other methods have spin only where it found one. Wavenumbers are with the slab held still, so by the reduced mass the stretch of a bond to one of its atoms is too low, by up to about half where that atom is much the lighter. Reactants and products are each at their lowest found, and apart, from runs that aren't among those timed here. Atoms count as bonded within 1.22 times the sum of their covalent radii plus 0.1 Å, and hollows of different stacking aren't told apart.", "search": "The learned potential PET-MAD began 18 scans and 40 guesses with the bonds half made, and refined the lowest, which it also tried at 24 other places. Another learned potential climbed from 32 copies of the lowest tops. DFT tried 4 of the lowest paths, and a lower one may exist. Moves between sites and conformers are taken to be faster than the step. One calculator jumped between all these structures, which is the likely cause of any warning on its trajectory's energy.", "known_errors": ["Against 15 barriers of small molecules on Ru, Rh, Ir and NiAl, derived from measurements (three are those of functionals that match molecular beams, one of them RPBE), the mean absolute error was 0.41 eV (46% of the mean size) in rev-vdW-DF2, 0.50 (55%) in r²SCAN+rVV10, 0.35 (39%) in optB88-vdW and 0.16 (18%) in RPBE. On average rev-vdW-DF2 put the 7 from the gas 0.56 eV (77%) too low, the 5 splittings on the surface 0.29 eV (31%) too low and the 3 recombinations 0.28 eV (22%) too high. In rev-vdW-DF2, 29 differences between them of over 0.2 eV (0.87 on average) were 58% off, and 86% had the right sign. So rev-vdW-DF2 missed our pass mark (0.2 eV and 25%, with differences under 50% off and 85% right in sign). RPBE met it. Trends between faces are barely tested. No measured case had a halogen, a precursor or a large ligand, or was on Mo or a silicide.", "A random 162 steps were searched again on PET-MAD alone, about three times as hard and from another seed. In rev-vdW-DF2 its top was over 0.1 eV lower (about 14% of a typical barrier) in 24, and that much higher in 11. Only 10 of the lower ones were converged saddles that lead to the products, and those were at most 0.5 eV lower.", "As a test of the program alone, VASP made r²SCAN+rVV10 single points on the same structures for 1099 steps of smaller fragments without spin. Its barriers differed from our DFT code's by a mean 0.004 eV (0.6% of their mean size), and by at most 0.03."], "outcome": "The top is a saddle that was converged on DFT's forces, with a negative curvature along its mode. DFT relaxations from its two sides gave the structures before and after it. Those could stop at 0.05 eV/Å, so either may be a shelf and no true minimum.", "top_above_the_reactants_eV": {"rev-vdW-DF2": 1.08, "r²SCAN+rVV10": 1.27, "optB88-vdW": 1.07, "RPBE": 1.26, "range": "0.20 eV, 17% of their mean size (0.20 eV without RPBE)"}, "reaction_energy_eV": {"rev-vdW-DF2": 0.38, "r²SCAN+rVV10": 0.63, "optB88-vdW": 0.29, "RPBE": 0.41, "range": "0.34 eV, 80% of their mean size (0.34 eV without RPBE)", "signs": "agree"}, "rates": {"about": "By transition-state theory, at kT/h over the highest in free energy of the top and the two sides, with no tunnelling, diffusion or count of equivalent paths. Where two fragments meet, a constant is per site, and is to be multiplied by both coverages. The adsorbate's atoms vibrate harmonically on a rigid slab, with imaginary modes and those under 50 cm⁻¹ raised to that, which understates the entropy of what is loosely bound.", "°C": [200, 300, 400], "forward": {"rev-vdW-DF2_zero_point_change_to_the_top_eV": -0.16, "rev-vdW-DF2_prefactor_over_the_top_at_300_°C_per_s": "3.3e+11", "log10_rate_constant_per_s": {"rev-vdW-DF2": [1.7, 3.5, 4.7], "r²SCAN+rVV10": [-0.2, 1.8, 3.3], "optB88-vdW": [1.9, 3.6, 4.8], "RPBE": [-0.2, 1.9, 3.3], "range": [2.1, 1.8, 1.5], "range_without_RPBE": [2.1, 1.8, 1.5]}}, "backward": {"rev-vdW-DF2_zero_point_change_to_the_top_eV": -0.04, "rev-vdW-DF2_prefactor_over_the_top_at_300_°C_per_s": "3.8e+12", "log10_rate_constant_per_s": {"rev-vdW-DF2": [5.5, 6.7, 7.6], "r²SCAN+rVV10": [6.2, 7.3, 8.1], "optB88-vdW": [4.7, 6.1, 7.1], "RPBE": [3.9, 5.4, 6.5], "range": [2.3, 1.9, 1.6], "range_without_RPBE": [1.5, 1.2, 1.0]}}}, "in_rev-vdW-DF2": {"apart": {"CH2CH*": "C to 1 Al", "C2H2*": "C to 1 Al (×2)", "H*": "H to 1 Al"}, "along_the_path": {"before": {"eV_against_the_top_on_the_structures_mesh": -0.59, "parting_C3–H5_Å": 1.13, "bonded": "C to 2 Al; C to 1 Al"}, "top": {"eV_against_the_top_on_the_structures_mesh": 0.0, "parting_C3–H5_Å": 1.85, "bonded": "C to 2 Al; C to 1 Al; H to 1 Al"}, "after": {"eV_against_the_top_on_the_structures_mesh": -0.33, "parting_C3–H5_Å": 3.09, "bonded": "C to 2 Al (×2); H to 1 Al"}}, "at_the_top": {"bonds_to_the_slab_Å": {"C1–Al(s)": [2.06, 2.18], "C3–Al(s)": [2.08], "H5–Al(s)": [1.67]}, "own_bonds_Å": {"C1–H2": 1.11, "C1–C3": 1.42, "C3–H4": 1.1}, "bader_charge_e": -2.25, "bader_charges_e": {"C1": -1.06, "H2": -0.01, "C3": -0.6, "H4": 0.01, "H5": -0.59}, "work_function_eV": {"clean": 3.36, "with_it": 3.76}, "largest_move_of_a_slab_atom_Å": 0.25, "wavenumbers_cm-1": "554i 217 228 329 419 462 679 691 925 1006 1176 1192 1537 2883 2936", "structure_Å": "C1 0.00 0.00 1.65; H2 0.52 0.34 2.56; C3 -1.03 -0.96 1.83; H4 -1.30 -1.21 2.87; H5 -0.24 -2.64 1.81; Al(s) -0.69 1.19 0.12; Al(s) 1.52 -0.36 0.13; Al(s) -2.29 -1.25 0.19; Al(s) 0.03 -2.96 0.19"}}, "run_times": ["a search for a fragment's poses with the learned potential PET-MAD (89 atoms): 167 s on 16 vCPUs (AMD EPYC).", "a search for a step's saddles with the learned potential PET-MAD (89 atoms): 536 s on 16 vCPUs (AMD EPYC).", "rev-vdW-DF2 search for a saddle and its ends in our DFT code, with the learned potential PET-MAD choosing the steps, 2 runs (89 atoms): 501 to 932 s each on 16 vCPUs (AMD EPYC).", "rev-vdW-DF2 relaxation of a slab in our DFT code (84 atoms): 28 s on 16 vCPUs (AMD EPYC).", "rev-vdW-DF2 single point on a slab in our DFT code, with a search for lower electronic states, 3 runs (84 to 89 atoms): 19 to 346 s each on 16 vCPUs (AMD EPYC).", "r²SCAN+rVV10 single point on a slab in our DFT code, with a search for lower electronic states, 2 runs (84 to 89 atoms): 89 to 185 s each on 16 vCPUs (AMD EPYC).", "optB88-vdW single point on a slab in our DFT code, with a search for lower electronic states, 2 runs (84 to 89 atoms): 42 to 49 s each on 16 vCPUs (AMD EPYC).", "RPBE single point on a slab in our DFT code, with a search for lower electronic states, 2 runs (84 to 89 atoms): 21 to 44 s each on 16 vCPUs (AMD EPYC).", "searches for saddles and their ends with a learned potential, and not DFT (89 atoms): 14 s on one shared H100.", "rev-vdW-DF2 force constants of an adsorbate by finite differences in our DFT code (89 atoms): 610 s on 16 vCPUs (AMD EPYC)."]}